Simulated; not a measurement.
{"material": "amorphous Si₆₈H₂₄C₈ at 2.357 g/cm³", "family": "covalent amorphous films", "design": {"base": "Si", "second": "H", "second_percent": 24, "third": "C", "third_percent": 8, "fourth": null, "fourth_percent": 0, "packing": 105}, "nominal_atomic_percent": {"C": 8.0, "H": 24.0, "Si": 68.0}, "method": "One cell of this glass, which learned potentials quenched from the melt and DFT then relaxed. One cell's values scatter about the glass's. Springs hindered gas molecules from forming while it was hot, and where there is Si they also hinder any O from bonding to C or H. The density is an input. So fast a quench leaves far more dangling bonds than a real film has, and the composition may really crystallise or unmix. VASP then calculated the cells in r²SCAN+rVV10 at one k-point, without spin. A cell counts as relaxed if no force is over 0.15 eV/Å. A learned potential proposes how the ions follow a strain or a field, and directions in which it slides are pinned. That can leave one cell's modulus a fifth too high. The moduli are Voigt's averages, an upper bound. Neighbours are counted within 0.4 Å of the sum of their covalent radii but not across four-membered rings, and their means are over the atoms other than hydrogen. The mean bond length averages each kind of bond's median, and leaves out bonds to hydrogen. The formation energy is from the elements' crystals and molecules, whose runs had their own cutoff and k-meshes, with no correction. The electrons' responses are plain r²SCAN's. The spectrum is of independent electrons on a finer mesh, with the empty bands raised by HSE06's shift. The index is at 633 nm, from ε∞ in a finite field, with that spectrum's dispersion. A defect's absorption can pull a cell's index below √ε∞.", "check_against_measurements": {"summary": "Against measurements on deposited films, at their measured densities, this method's mean error, and its root-mean-square error in a change, were: Young's modulus 15% high and 31% (9 cases, and 4 with no value); index 31% high and 76% (10 cases, and 7 with no value); dielectric constant κ 4% low and 23% (13 cases, and 1 with no value). Over amorphous materials of all sorts, they were 1% high and 2% for 50 bond lengths, and 1% high and 13% for 53 coordination numbers. The index did no better than predicting no change. No formation energy or thermal conductivity was compared.", "properties": {"Young's modulus": {"bar": "missed, with an error in a change of 31%, against a bar of 22% and 143% for predicting no change", "least_change_taken_as_resolved": "37%"}, "dielectric constant κ": {"bar": "missed, with an error in a change of 23%, against a bar of 15% and 40% for predicting no change", "least_change_taken_as_resolved": "27%"}, "mean bond length": {"bar": "missed, with an error in a change of 2.7% among films, against a bar of 2% and 22% for predicting no change", "least_change_taken_as_resolved": "4%"}, "mean coordination number": {"bar": "missed, with an error in a change of 13% (15% among films), against a bar of 10% and 69% for predicting no change", "least_change_taken_as_resolved": "17%"}}, "failed": {"refractive index": "an error in a change of 76%, against a bar of 3.5% and 18% for predicting no change"}}, "caution": "Some of these results are doubtful; see the notes after them.", "atoms_in_the_cell": {"C": 10, "H": 28, "Si": 81}, "density_g_per_cm3": 2.357, "youngs_modulus_gpa": 123.342, "mean_coordination": 4.033, "mean_bond_length_angstrom": 2.254, "formation_energy_ev_per_atom": 0.209, "pressure_gpa": 5.51, "bulk_modulus_gpa": 91.181, "shear_modulus_gpa": 48.387, "failures": [], "structure_from_the_learned_potential": {"cubic_cell_side_angstrom": 11.952, "positions_angstrom": {"C": [[5.464, 6.259, 4.985], [11.443, 2.461, 8.388], [10.938, 2.136, 11.287], [8.133, 5.116, 5.313], [10.995, 4.672, 6.468], [1.609, 3.194, 10.196], [1.579, 4.051, 1.352], [8.449, 7.851, 3.956], [9.903, 5.408, 2.981], [0.459, 1.893, 5.621]], "H": [[1.851, 2.139, 10.337], [0.071, 4.555, 3.532], [1.824, 1.546, 0.504], [1.02, 11.792, 11.474], [1.726, 0.94, 8.208], [9.078, 0.48, 9.159], [11.693, 1.692, 11.931], [2.656, 4.095, 1.218], [3.828, 10.573, 10.439], [10.128, 9.819, 4.907], [2.093, 3.512, 9.276], [10.66, 5.666, 3.722], [8.593, 5.653, 7.853], [10.156, 2.526, 11.922], [11.911, 1.027, 6.05], [1.523, 1.644, 5.654], [2.65, 1.46, 4.09], [0.161, 0.209, 9.819], [2.074, 3.728, 11.01], [11.247, 5.093, 5.489], [0.316, 10.255, 1.055], [1.213, 3.239, 0.732], [10.489, 1.335, 10.708], [11.028, 8.48, 3.534], [10.969, 3.21, 1.801], [10.037, 11.621, 2.59], [11.693, 10.525, 3.119], [10.368, 2.337, 8.224]], "Si": [[4.045, 0.303, 8.142], [8.218, 0.78, 7.974], [2.777, 8.803, 0.951], [2.989, 5.807, 7.863], [4.096, 1.294, 3.758], [11.693, 3.295, 10.035], [7.925, 9.557, 3.272], [9.563, 2.184, 4.615], [1.193, 7.49, 2.013], [11.146, 6.079, 7.697], [2.919, 10.504, 7.006], [2.074, 9.093, 8.672], [7.48, 8.105, 6.995], [4.834, 4.662, 4.155], [5.724, 3.797, 7.918], [10.883, 5.526, 9.893], [6.195, 1.383, 10.405], [4.446, 9.619, 5.446], [6.921, 1.528, 1.934], [10.096, 8.34, 5.003], [7.251, 3.802, 1.933], [8.658, 4.419, 0.26], [1.14, 3.619, 3.126], [0.806, 11.466, 3.521], [4.758, 8.066, 1.961], [9.745, 7.85, 7.223], [8.963, 9.501, 10.148], [4.383, 10.984, 3.557], [7.895, 3.876, 10.145], [7.849, 0.699, 11.952], [8.585, 4.39, 3.756], [4.64, 1.962, 1.635], [5.942, 10.02, 2.134], [0.637, 5.604, 0.873], [11.287, 11.164, 7.067], [6.481, 10.076, 6.432], [9.624, 10.35, 1.931], [0.19, 3.262, 6.868], [7.905, 5.959, 9.156], [5.495, 2.552, 5.042], [0.702, 6.666, 10.734], [7.367, 1.346, 4.2], [4.976, 4.263, 1.824], [2.552, 4.652, 4.641], [9.598, 11.046, 11.716], [9.215, 4.06, 6.248], [4.544, 5.177, 11.658], [10.554, 9.532, 8.518], [1.241, 7.262, 7.461], [4.213, 2.331, 7.014], [6.74, 10.074, 10.053], [11.951, 10.738, 11.644], [9.465, 0.238, 6.078], [7.781, 11.147, 4.923], [5.461, 8.25, 10.288], [8.087, 6.623, 0.491], [6.275, 11.5, 8.269], [2.08, 6.924, 4.112], [9.185, 7.024, 2.461], [7.958, 3.049, 7.973], [3.03, 0.699, 0.571], [4.123, 0.105, 10.575], [4.326, 7.59, 4.277], [2.92, 6.182, 10.216], [2.592, 10.89, 2.067], [0.632, 8.141, 5.412], [10.593, 4.611, 1.47], [3.24, 8.481, 10.559], [0.267, 0.771, 8.465], [7.353, 6.718, 5.13], [0.252, 9.005, 10.089], [11.871, 1.743, 3.843], [6.097, 11.133, 0.051], [9.252, 7.193, 10.56], [6.075, 7.088, 8.445], [5.863, 6.995, 0.219], [10.983, 8.438, 1.994], [5.071, 5.83, 6.843], [2.402, 3.858, 6.844], [1.033, 10.448, 5.629], [5.597, 3.638, 10.273]]}}, "structure_relaxed_by_dft": {"cubic_cell_side_angstrom": 11.952, "positions_angstrom": {"C": [[5.459, 6.255, 5.01], [11.427, 2.429, 8.407], [10.907, 2.178, 11.299], [8.12, 5.108, 5.332], [11.046, 4.629, 6.451], [1.606, 3.227, 10.197], [1.572, 4.037, 1.352], [8.425, 7.86, 3.927], [9.946, 5.417, 3.012], [0.49, 1.833, 5.641]], "H": [[1.854, 2.164, 10.294], [0.052, 4.511, 3.553], [1.735, 1.55, 0.503], [0.988, 11.863, 11.207], [1.526, 0.621, 8.776], [9.079, 0.427, 9.106], [11.663, 1.568, 11.8], [2.649, 4.033, 1.182], [3.415, 10.599, 10.49], [10.187, 9.852, 4.829], [2.082, 3.579, 9.28], [10.708, 5.705, 3.744], [8.606, 5.627, 7.858], [10.288, 2.62, 0.117], [11.943, 0.969, 6.08], [1.559, 1.587, 5.692], [2.681, 1.448, 4.234], [11.367, 0.092, 9.789], [2.061, 3.749, 11.029], [11.329, 5.026, 5.465], [0.438, 10.445, 1.0], [1.152, 3.225, 0.759], [10.258, 1.513, 10.729], [11.091, 8.256, 3.504], [10.988, 3.208, 1.849], [10.124, 11.572, 2.557], [11.772, 10.448, 3.147], [10.34, 2.365, 8.236]], "Si": [[4.147, 0.294, 8.209], [8.19, 0.752, 7.94], [2.801, 8.817, 0.95], [2.979, 5.799, 7.857], [4.103, 1.291, 3.823], [11.687, 3.303, 10.037], [7.937, 9.555, 3.185], [9.587, 2.147, 4.58], [1.236, 7.475, 2.017], [11.154, 6.07, 7.654], [2.954, 10.508, 7.065], [2.083, 9.068, 8.702], [7.47, 8.076, 7.001], [4.844, 4.639, 4.201], [5.693, 3.833, 8.009], [10.893, 5.553, 9.872], [6.604, 1.69, 10.264], [4.423, 9.613, 5.426], [6.887, 1.556, 1.932], [10.12, 8.373, 4.966], [7.266, 3.818, 1.95], [8.676, 4.458, 0.287], [1.147, 3.609, 3.136], [0.858, 11.445, 3.496], [4.793, 8.13, 1.983], [9.729, 7.816, 7.154], [8.991, 9.529, 10.082], [4.419, 11.001, 3.537], [7.925, 3.871, 10.17], [7.87, 0.738, 0.027], [8.604, 4.417, 3.77], [4.584, 2.011, 1.701], [5.953, 10.118, 2.034], [0.643, 5.608, 0.86], [11.293, 11.129, 6.994], [6.498, 10.015, 6.324], [9.691, 10.306, 1.895], [0.208, 3.197, 6.884], [7.9, 5.955, 9.142], [5.536, 2.535, 5.098], [0.717, 6.67, 10.723], [7.37, 1.311, 4.176], [4.981, 4.288, 1.875], [2.56, 4.628, 4.662], [9.598, 11.063, 11.702], [9.247, 4.061, 6.224], [4.537, 5.274, 11.747], [10.57, 9.489, 8.444], [1.237, 7.257, 7.456], [4.245, 2.334, 7.088], [6.77, 10.091, 9.979], [0.0, 10.825, 11.58], [9.455, 0.226, 6.044], [7.818, 11.116, 4.859], [5.499, 8.289, 10.3], [8.11, 6.667, 0.484], [6.309, 11.402, 8.128], [2.092, 6.913, 4.138], [9.207, 7.021, 2.455], [7.939, 3.038, 7.961], [3.003, 0.797, 0.554], [4.061, 0.014, 10.605], [4.329, 7.586, 4.275], [2.925, 6.184, 10.23], [2.637, 10.924, 2.026], [0.664, 8.182, 5.421], [10.611, 4.607, 1.5], [3.279, 8.461, 10.566], [0.048, 0.667, 8.581], [7.353, 6.72, 5.137], [0.239, 9.021, 10.088], [11.913, 1.712, 3.851], [6.044, 11.235, 11.838], [9.247, 7.211, 10.538], [6.065, 7.085, 8.464], [5.893, 7.06, 0.251], [11.02, 8.391, 1.943], [5.062, 5.84, 6.866], [2.405, 3.825, 6.878], [1.118, 10.489, 5.63], [5.552, 3.734, 10.367]]}}, "notes_on_the_results": {"known_limit": "A later test found that the cells of amorphous Si₆₈H₂₄C₈ at 2.357 g/cm³ (a packing of 105) have partly unmixed. On average, Si is 95% of the atoms in a cell's richer half and 49% in the other, where a random mix would give about 75% and 61%. The means over the cells may therefore depend on their size, and needn't be a uniform film's. "}, "run_times": ["melt and quenches on learned NEPs in LAMMPS, and an anneal on PET-MAD-S 1.6, 6 runs (117 to 124 atoms): 3,238 to 3,885 s each on 4 vCPUs (Intel Xeon).", "r²SCAN+rVV10 relaxation in VASP, 6 runs (117 to 124 atoms): 470 to 1,177 s each on 16 vCPUs (AMD EPYC, Intel Xeon).", "r²SCAN response to a field in VASP, 3 runs (117 to 119 atoms): 1,779 to 2,422 s each on 16 vCPUs (AMD EPYC).", "r²SCAN+rVV10 force constants in VASP, 3 runs (117 to 119 atoms): 642 to 830 s each on 16 vCPUs (AMD EPYC, Intel Xeon).", "r²SCAN+rVV10 elastic constants in VASP, 6 runs (117 to 124 atoms): 979 to 1,602 s each on 16 vCPUs (AMD EPYC, Intel Xeon).", "HSE06 levels in VASP, 4 runs (117 to 122 atoms): 118 to 145 s each on 16 vCPUs (AMD EPYC, Intel Xeon).", "r²SCAN optical spectrum in VASP, 4 runs (117 to 122 atoms): 485 to 637 s each on 16 vCPUs (AMD EPYC, Intel Xeon).", "r²SCAN response to a field in VASP, with no result: 83 s on 16 vCPUs (AMD EPYC)."]}